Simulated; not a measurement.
{"title": "Co-reactant's ligand exchange, on hydroxylated monoclinic ZrO₂(001), with 7.5 bridging OH per nm²: first AlCl₃ monomer binds at O–H and loses Cl as HCl; and in this step H₂O replaces the grafted group's Cl with OH, releasing HCl", "sort": "co-reactant's ligand exchange", "process": "Steps of this sort occur in a co-reactant's half-cycle of atomic layer deposition. These molecules and this surface are one of many combinations that were calculated for comparison, and need not be a working process.", "equation": "O–AlCl₂* + H₂O → O–AlCl(OH)* + HCl", "notation": "A star marks what is bound to the surface. The atoms before a grafted atom count the surface's hydrogens that its ligands have taken, and it may be bonded to more.", "surface": "hydroxylated monoclinic ZrO₂(001), with 7.5 bridging OH per nm², carrying the product of O–H* + AlCl₃ → O–AlCl₂* + HCl. Its Al atom is bonded to two O and one OH of the face's own", "molecules": ["AlCl₃, aluminium trichloride", "H₂O, water", "HCl, hydrogen chloride"], "series": [{"series": "on several surfaces: first AlCl₃ monomer binds at X–H and loses Cl as HCl; and in this step H₂O replaces the grafted group's Cl with OH, releasing HCl", "what_changes": "the surface", "here": "hydroxylated monoclinic ZrO₂(001), with 7.5 bridging OH per nm²"}, {"series": "on hydroxylated monoclinic ZrO₂(001), with 7.5 bridging OH per nm²: first AlL₃ binds at O–H and loses L as HL; and in this step H₂O replaces the grafted group's L with OH, releasing HL", "what_changes": "the ligand L", "here": "Cl"}], "method": {"slab": "The slab was cut from the bulk crystal, with 4 trilayers, of which the lowest is held. Water was split on it, at places that were sought with the learned potential PET-MAD and ranked in r²SCAN+rVV10. Its back has the same ending, which is held too. The cell has r²SCAN+rVV10's own lattice constants. For this record DFT relaxed all but the 36 held atoms of the slab's 122 (AlZr₃₂H₁₅O₇₂Cl₂), in a periodic cell of 10.26 by 10.46 Å at 90° (1.07 nm²) that is 27.5 Å high. Any DFT that went into making the slab beforehand, as for its lattice constants, was done in our DFT code, another plane-wave PAW code.", "dft": "Plane-wave PAW DFT in VASP 6.6.1, with a cutoff of 500 eV, the Γ point alone, Gaussian smearing of 0.01 eV and a dipole correction. Each gas is one molecule in a box, at the same cutoff. The PAW datasets are VASP's Al, Cl_h, H_GW, O_GW_new and Zr_sv_GW, whose projectors are applied in real space on slabs. Structures were converged on r²SCAN+rVV10's own forces, to 0.03 eV/Å unless a doubt says otherwise, by our optimiser, in which a learned potential only chooses the next point. Each energy is then a single point from a fresh start, with its total moment held at a whole number. Where a closed shell on a slab had orbitals that polarise easily, or a narrow gap, a start with opposed moments was tried too, and a triplet if that won, if the gap was narrow or, in r²SCAN+rVV10, if one atom had filled and empty levels close together. A molecule with a small gap was tried at other total moments. Other methods began from r²SCAN+rVV10's moments, and on a slab kept an open shell's total. The lowest state is given, and that search can miss a lower one. The values in HSE06-D3(BJ), rev-vdW-DF2 and RPBE are such single points on r²SCAN+rVV10's structures, and not those methods' own minima or saddles. RPBE has no dispersion term, so can put a state that dispersion binds, as it does a large adsorbed molecule, far too high. Short launches in RPBE start each run, seed its spins, and print the charges of r²SCAN+rVV10's orbitals, which they then hold still. Their energies and forces, of which VASP can warn, aren't used.", "search": "Paths were searched with the potential PET-MAD (PET-MAD-S 1.6, learned from r²SCAN without spin), with D3(BJ) added. From 6 choices of reacting atoms it relaxed 192 poses with the bonds half made, tried to climb from 34 of them to saddles, and drove the bonds from 20 other starts, and found 12 paths, repeats included. The choices were of these sorts: at the grafted Al, with the molecule's hydrogen going straight to the Cl; at the grafted Al, with the molecule's proton passed on by an OH bonded to two Zr; at the grafted Al, with the molecule's proton passed on by an OH bonded to one Al and two Zr. A second learned potential made 143 further searches for saddles and relaxed 200 poses of the adsorbed gas. 9 of the lowest paths were then tried in DFT. The record gives one that runs downhill from the gas if there is one, and otherwise the lowest, preferring those without side reactions. Each saddle has a negative curvature in DFT, and was followed down on both sides. A lower path, or another reaction altogether, may exist. Any barrier between the gas and the path's start wasn't searched for in DFT.", "zero_point_terms": "They are harmonic, from the vibrations of 11 atoms at and around the reacting bonds, with all the others held. Each is for r²SCAN+rVV10's own states, and needn't suit a method whose value is between others. DFT's are from central differences of 0.03 Å, which soften the turning of an X–H, so that a free H₂'s or HF's reads up to about 200i cm⁻¹. "}, "known_errors": ["This sort of step missed our check against measurements. Against 4 measured apparent activation energies, of silanes with silica's OH and of water with Al–CH₃, with zero-point terms added, r²SCAN+rVV10 was off by 0.27 eV on average (31% of their mean size), and too low in 2. On the same structures the error was 0.26 eV (30%) in HSE06-D3(BJ), 0.28 eV (33%) in rev-vdW-DF2, 0.48 eV (56%) in RPBE. Of 5 differences over 0.3 eV between those cases, r²SCAN+rVV10 had the right sign in 3, and was off by 0.45 eV (55%) on average. One reference was measured in supercritical CO₂, and one is our slope through two measured rates. No barrier of a metal precursor, or on a nitride, was checked. As a rough test of energies, one molecule's ligand exchanges in r²SCAN+rVV10 released this share of a whole cycle's measured heat, which includes the film's condensation: 72% for Al₂O₃. These checks, and any counts of repeated searches, are from calculations in our DFT code, another code. On our DFT code's structures for 81 cases, VASP's barriers and energies differed from that code's by a mean 0.016 eV in r²SCAN+rVV10 (1.4% of their mean size), by 0.009 eV or less in HSE06-D3(BJ) and RPBE (under 1%), and by 0.031 eV in rev-vdW-DF2 (3%). In the 38 quickest of 64 cases that were repeated whole, r²SCAN+rVV10's values differed by a median 0.013 eV (1%). But three of those searches ended with another path or site, and had values up to fourfold, or 1.5 eV, apart.", "In 97 random steps of this kind, searched with one potential, a second search with twice the tries found a path more than 0.1 eV lower, or one with no barrier, in 16, where barriers averaged 0.9 eV. Three slower ones hadn't ended, and neither search can find a mechanism that wasn't among its routes.", "In our DFT code, a finer k-mesh moved barriers and reaction energies by under 0.01 eV on average (under 1%), and by 0.17 eV at most.", "Energies are electronic ones, extrapolated to no smearing, with no zero-point, thermal or entropy terms and no spin–orbit coupling. They hold for this slab and coverage, and the slab's size wasn't varied for this case."], "doubts": ["Some of these results are doubtful; see the notes after them."], "reacting_bonds": {"site_and_mechanism": "at the grafted Al, with the molecule's hydrogen going straight to the Cl", "bonds_to_form": ["H124–Cl121", "Al120–O123"], "bonds_to_break": ["O123–H124"], "bonds_free_to_break_or_stay": ["Zr99–Cl121", "Al120–Cl121"]}, "outcome": "Two saddles were found on the path.", "values": [{"quantity": "barrier", "definition": "The energy of saddle 2 less that of the adsorbed complex. It's the path's largest rise from a minimum to a later saddle. The path itself starts 0.56 eV above the latter, and no barrier between those two was calculated.", "eV": {"r²SCAN+rVV10": 1.26, "HSE06-D3(BJ)": 1.24, "rev-vdW-DF2": 1.19, "RPBE": 0.98}, "agreement": "The slab's 3 methods with dispersion span 0.07 eV, or 6% of r²SCAN+rVV10's value.", "zero_point_term_to_add_eV": {"r²SCAN+rVV10": -0.04}}, {"quantity": "saddle's energy from the gas", "definition": "The energy of saddle 2 less that of the reactants apart. It's negative where the saddle lies below the gas's level.", "eV": {"r²SCAN+rVV10": 0.08, "HSE06-D3(BJ)": 0.17, "rev-vdW-DF2": 0.16, "RPBE": 0.56}, "agreement": "The slab's 3 methods with dispersion agree on the sign, and span 0.09 eV. RPBE, without dispersion, has the same sign as r²SCAN+rVV10.", "zero_point_term_to_add_eV": {"r²SCAN+rVV10": 0.08}}, {"quantity": "reverse barrier", "definition": "The energy of saddle 2 less that of intermediate 2. It's the largest such rise on the way back from the path's end.", "eV": {"r²SCAN+rVV10": 0.61, "HSE06-D3(BJ)": 0.61, "rev-vdW-DF2": 0.59, "RPBE": 0.59}, "agreement": "The slab's 3 methods with dispersion span 0.02 eV, or 3% of r²SCAN+rVV10's value.", "zero_point_term_to_add_eV": {"r²SCAN+rVV10": 0.01}}, {"quantity": "adsorption energy", "definition": "The energy of the adsorbed complex less that of the reactants apart. It's negative where the gas binds, before it reacts. Only places near the reacting sites were searched.", "eV": {"r²SCAN+rVV10": -1.18, "HSE06-D3(BJ)": -1.06, "rev-vdW-DF2": -1.04, "RPBE": -0.42}, "agreement": "The slab's 3 methods with dispersion agree on the sign, and span 0.14 eV, or 12% of r²SCAN+rVV10's value. RPBE, without dispersion, has the same sign as r²SCAN+rVV10.", "zero_point_term_to_add_eV": {"r²SCAN+rVV10": 0.12}}, {"quantity": "reaction energy", "definition": "The energy of the products apart less that of the reactants apart. It's negative where the step releases energy. The surface after was relaxed from this path's end, and may not be in its lowest form.", "eV": {"r²SCAN+rVV10": -0.1, "HSE06-D3(BJ)": 0.02, "rev-vdW-DF2": -0.07, "RPBE": -0.12}, "agreement": "The slab's 3 methods with dispersion lie on both sides of zero, and span 0.12 eV. RPBE, without dispersion, has the same sign as r²SCAN+rVV10.", "zero_point_term_to_add_eV": {"r²SCAN+rVV10": -0.04}}, {"quantity": "reaction energy before anything leaves", "definition": "The energy of the path's end less that of the reactants apart.", "eV": {"r²SCAN+rVV10": -0.48, "HSE06-D3(BJ)": -0.37, "rev-vdW-DF2": -0.41, "RPBE": -0.03}, "agreement": "The slab's 3 methods with dispersion agree on the sign, and span 0.11 eV, or 23% of r²SCAN+rVV10's value.", "zero_point_term_to_add_eV": {"r²SCAN+rVV10": 0.02}}, {"quantity": "desorption energy of what leaves", "definition": "The energy of the products apart less that of the path's end. It includes the surface's relaxation afterwards, and no barrier to it was searched for.", "eV": {"r²SCAN+rVV10": 0.39, "HSE06-D3(BJ)": 0.39, "rev-vdW-DF2": 0.33, "RPBE": -0.09}, "agreement": "The slab's 3 methods with dispersion agree on the sign, and span 0.06 eV, or 15% of r²SCAN+rVV10's value. RPBE, without dispersion, has the opposite sign to r²SCAN+rVV10.", "zero_point_term_to_add_eV": {"r²SCAN+rVV10": -0.06}}], "rate_constants": {"about": "log₁₀ of rates in s⁻¹ over one saddle at one site, by harmonic transition-state theory. Each takes its method's energies, and r²SCAN+rVV10's quantum vibrations of the atoms that the zero-point terms cover, with those under 50 cm⁻¹ raised to that. The spread is that of the methods with dispersion. It isn't the whole error, since tunnelling, other paths, anharmonic motion and the other atoms' entropy are left out. None is given where a barrier is too low for the theory, or from a molecule that the method binds by under 3kT. They haven't been checked against measurements, and aren't rates of growth or etching.", "tables": [{"of": "From the gas over saddle 2. It's for a free site and an ideal gas at 1 Torr, and holds while adsorbed molecules mostly desorb again. None is given where they would mostly fill the site.", "rates": [{"celsius": 200, "log10_per_second": {"r²SCAN+rVV10": null, "HSE06-D3(BJ)": -0.5, "rev-vdW-DF2": -0.3, "RPBE": -4.6}}, {"celsius": 300, "log10_per_second": {"r²SCAN+rVV10": 0.7, "HSE06-D3(BJ)": -0.1, "rev-vdW-DF2": 0.1, "RPBE": -3.5}, "spread_in_decades": 0.8}, {"celsius": 400, "log10_per_second": {"r²SCAN+rVV10": 0.9, "HSE06-D3(BJ)": 0.2, "rev-vdW-DF2": 0.3, "RPBE": -2.7}, "spread_in_decades": 0.7}]}, {"of": "From the adsorbed complex over saddle 2. The molecule can desorb instead, so this doesn't rank gases by how readily they react.", "rates": [{"celsius": 100, "log10_per_second": {"r²SCAN+rVV10": -3.8, "HSE06-D3(BJ)": -3.5, "rev-vdW-DF2": -2.9, "RPBE": 0.0}, "spread_in_decades": 0.9}, {"celsius": 200, "log10_per_second": {"r²SCAN+rVV10": -0.4, "HSE06-D3(BJ)": -0.1, "rev-vdW-DF2": 0.4, "RPBE": 2.7}, "spread_in_decades": 0.8}, {"celsius": 300, "log10_per_second": {"r²SCAN+rVV10": 1.9, "HSE06-D3(BJ)": 2.1, "rev-vdW-DF2": 2.5, "RPBE": 4.4}, "spread_in_decades": 0.6}, {"celsius": 400, "log10_per_second": {"r²SCAN+rVV10": 3.5, "HSE06-D3(BJ)": 3.7, "rev-vdW-DF2": 4.0, "RPBE": 5.6}, "spread_in_decades": 0.5}]}, {"of": "Backwards from intermediate 2 over saddle 2. The molecule can desorb instead, so this doesn't rank gases by how readily they react.", "rates": [{"celsius": 100, "log10_per_second": {"r²SCAN+rVV10": 4.3, "HSE06-D3(BJ)": 4.4, "rev-vdW-DF2": 4.7, "RPBE": null}, "spread_in_decades": 0.4}, {"celsius": 200, "log10_per_second": {"r²SCAN+rVV10": 6.1, "HSE06-D3(BJ)": 6.2, "rev-vdW-DF2": 6.4, "RPBE": null}, "spread_in_decades": 0.3}, {"celsius": 300, "log10_per_second": {"r²SCAN+rVV10": 7.3, "HSE06-D3(BJ)": 7.3, "rev-vdW-DF2": 7.5, "RPBE": null}, "spread_in_decades": 0.2}, {"celsius": 400, "log10_per_second": {"r²SCAN+rVV10": 8.1, "HSE06-D3(BJ)": 8.1, "rev-vdW-DF2": 8.3, "RPBE": null}, "spread_in_decades": 0.2}]}]}, "notes": ["O123–H124 parted between intermediate 2 and the path's end, along a rough scan that rose by 0.10 eV at most and stayed below the highest saddle.", "Where two minima follow each other on the path, the saddle between them wasn't located. They can differ in conformation or in bonding.", "A separate search over sites and conformers found no product of this equation alone that lies more than 0.05 eV below this path's.", "The first search's path had its top at +0.08 eV from the reactants apart in r²SCAN+rVV10, and a saddle at which none of the step's bonds was clearly changing. So the search was repeated from another seed. That gave a path whose saddles and end reach +0.08 eV, and whose last energy, with any further reactions, is -0.10 eV. It was less sound or not clearly better, so this record gives the first. The first's last energy is -0.10 eV.", "HSE06-D3(BJ)'s exact exchange is on VASP's coarser grid (PRECFOCK = Fast). "], "states": {"about": "All of these are r²SCAN+rVV10's, unless a key names another method. An atom's number is its place in the cell, and a bonded neighbour is any atom within about 1.3 times the sum of the covalent radii, which at a saddle can be a mere contact. Energies count from the surface before the step, with any arriving gas far away. An imaginary wavenumber is from DFT's curvature along a direction that the optimiser's model gave, so its size is roughly a lower limit. Stiff vibrations are the harmonic ones above 1300 cm⁻¹, of the atoms around the reacting bonds alone. A slab's gap and edges are those of the whole thin slab at its k-points, surface states and underside included, so they aren't the material's own. Where a molecule has no bound empty level, its LUMO is a state of its box. The dipole is the whole cell's, and is positive where its positive end is on top. Bader's charges are from VASP's smooth valence density, in basins that critic2 found, and in tests lay up to 0.23 e from those of our DFT code (about 6% of Si's, and 10% of H's). ", "in_order": [{"state": "the surface before the step", "is": "a minimum", "lengths_Å": {"Zr99–Cl121": 2.72, "Al120–Cl121": 2.31}, "stiff_vibrations_per_cm": [3774], "bonded_neighbours_Å": {"Zr99": "O107 1.99, O89 2.09, O88 2.14, O115 2.16, O103 2.20, O83 2.33, Cl121 2.72", "Al120": "O103 1.80, O105 1.82, O113 1.94, Cl122 2.14, Cl121 2.31", "Cl121": "Al120 2.31, Zr99 2.72"}, "bader_charges_e": {"Zr99": 2.65, "Al120": 2.46, "Cl121": -0.78}, "gap_eV": {"r²SCAN+rVV10": 3.96, "HSE06-D3(BJ)": 4.96}, "band_edges_from_the_vacuum_eV": {"r²SCAN+rVV10": {"highest_filled": -7.59, "lowest_empty": -3.63}, "HSE06-D3(BJ)": {"highest_filled": -8.24, "lowest_empty": -3.28}}, "dipole_e_Å": -0.56}, {"state": "the arriving gas", "is": "a molecule of H₂O", "lengths_Å": {"O123–H124": 0.96}, "stiff_vibrations_per_cm": [1629, 3778, 3882], "bonded_neighbours_Å": {"O123": "H124 0.96, H125 0.96", "H124": "O123 0.96"}, "bader_charges_e": {"O123": -1.25, "H124": 0.62}, "homo_lumo_gap_eV": {"r²SCAN+rVV10": 7.19, "HSE06-D3(BJ)": 7.95}}, {"state": "the adsorbed complex", "is": "a minimum off the path, the lowest that was found with the gas whole, which may lie at another site", "energy_eV": -1.18, "lengths_Å": {"O123–H124": 0.98, "O123–Zr97": 2.4, "H124–Cl122": 2.38}, "stiff_vibrations_per_cm": [1576, 3517, 3650, 3782], "bonded_neighbours_Å": {"Zr97": "O92 2.01, O105 2.07, O86 2.09, O102 2.12, O81 2.23, O113 2.25, O123 2.40", "Cl122": "Al120 2.19", "O123": "H125 0.97, H124 0.98, Zr97 2.40", "H124": "O123 0.98"}, "bader_charges_e": {"Zr97": 2.67, "Cl122": -0.81, "O123": -1.33, "H124": 0.67, "sum over the atoms from the gas": 0.01}, "gap_eV": {"r²SCAN+rVV10": 4.24, "HSE06-D3(BJ)": 5.29}, "dipole_e_Å": -0.31, "other_bonds_since_the_reactants": "Zr97–O123 formed"}, {"state": "the path's start", "is": "a minimum", "energy_eV": -0.62, "lengths_Å": {"H124–Cl121": 2.67, "Al120–O123": 3.66, "O123–H124": 0.97, "Zr99–Cl121": 2.75, "Al120–Cl121": 2.32}}, {"state": "saddle 1", "is": "a saddle", "energy_eV": -0.4, "lengths_Å": {"H124–Cl121": 2.61, "Al120–O123": 2.77, "O123–H124": 0.97, "Zr99–Cl121": 2.81, "Al120–Cl121": 2.32}, "angles_deg": {"O123–H124–Cl121": 123, "Zr99–Cl121–H124": 147, "Al120–Cl121–H124": 71, "H124–O123–Al120": 87, "Cl121–Al120–O123": 79}, "stiff_vibrations_per_cm": [1643, 3721, 3770, 3805], "bonded_neighbours_Å": {"Zr99": "O107 1.99, O89 2.09, O88 2.13, O115 2.16, O103 2.19, O83 2.32, Cl121 2.81", "Al120": "O103 1.81, O105 1.83, O113 1.91, Cl122 2.18, Cl121 2.32", "Cl121": "Al120 2.32, Zr99 2.81", "O123": "H125 0.97, H124 0.97", "H124": "O123 0.97"}, "bader_charges_e": {"Zr99": 2.65, "Al120": 2.47, "Cl121": -0.79, "O123": -1.27, "H124": 0.64}, "gap_eV": {"r²SCAN+rVV10": 4.11, "HSE06-D3(BJ)": 5.12}, "dipole_e_Å": -0.27}, {"state": "intermediate 1", "is": "a minimum", "energy_eV": -0.72, "lengths_Å": {"H124–Cl121": 2.74, "Al120–O123": 2.01, "O123–H124": 0.97, "Zr99–Cl121": 2.81, "Al120–Cl121": 2.32}}, {"state": "saddle 2", "is": "a saddle", "energy_eV": 0.08, "lengths_Å": {"H124–Cl121": 1.79, "Al120–O123": 1.85, "O123–H124": 1.04, "Zr99–Cl121": 4.48, "Al120–Cl121": 3.75}, "angles_deg": {"O123–H124–Cl121": 166, "Zr99–Cl121–H124": 79, "Al120–Cl121–H124": 33, "H124–O123–Al120": 113, "Cl121–Al120–O123": 46}, "stiff_vibrations_per_cm": [1560, 2509, 3600, 3707], "bonded_neighbours_Å": {"Zr99": "O107 1.98, O89 2.08, O88 2.09, O115 2.14, O103 2.15, O83 2.24", "Al120": "O113 1.80, O103 1.80, O123 1.85, O105 1.88, Cl122 2.29", "Cl121": "none", "O123": "H125 0.97, H124 1.04, Al120 1.85", "H124": "O123 1.04"}, "bader_charges_e": {"Zr99": 2.64, "Al120": 2.48, "Cl121": -0.74, "O123": -1.39, "H124": 0.65}, "gap_eV": {"r²SCAN+rVV10": 4.07, "HSE06-D3(BJ)": 5.06}, "dipole_e_Å": -0.32}, {"state": "intermediate 2", "is": "a minimum", "energy_eV": -0.53, "lengths_Å": {"H124–Cl121": 1.74, "Al120–O123": 1.99, "O123–H124": 1.08, "Zr99–Cl121": 4.82, "Al120–Cl121": 3.98}, "stiff_vibrations_per_cm": [1567, 2007, 3674, 3759], "bonded_neighbours_Å": {"Zr99": "O107 1.99, O89 2.07, O88 2.12, O115 2.16, O103 2.20, O83 2.28, O123 2.45", "Al120": "O103 1.79, O105 1.80, O113 1.89, O123 1.99, Cl122 2.15", "Cl121": "none", "O123": "H125 0.97, H124 1.08, Al120 1.99, Zr99 2.45", "H124": "O123 1.08"}, "bader_charges_e": {"Zr99": 2.66, "Al120": 2.48, "Cl121": -0.7, "O123": -1.39, "H124": 0.62}, "gap_eV": {"r²SCAN+rVV10": 4.26, "HSE06-D3(BJ)": 5.23}, "dipole_e_Å": -0.55, "other_bonds_since_the_reactants": "Zr99–O123 formed"}, {"state": "the path's end", "is": "a minimum", "energy_eV": -0.48, "lengths_Å": {"H124–Cl121": 1.33, "Al120–O123": 1.89, "O123–H124": 1.69, "Zr99–Cl121": 5.11, "Al120–Cl121": 3.87}, "stiff_vibrations_per_cm": [2243, 3738, 3780], "bonded_neighbours_Å": {"Zr99": "O107 2.00, O89 2.09, O88 2.15, O115 2.17, O103 2.19, O83 2.30, O123 2.32", "Al120": "O103 1.80, O105 1.81, O123 1.89, O113 1.95, Cl122 2.15", "Cl121": "H124 1.33", "O123": "H125 0.97, Al120 1.89, Zr99 2.32", "H124": "Cl121 1.33"}, "bader_charges_e": {"Zr99": 2.67, "Al120": 2.48, "Cl121": -0.45, "O123": -1.39, "H124": 0.41}, "gap_eV": {"r²SCAN+rVV10": 4.25, "HSE06-D3(BJ)": 5.29}, "dipole_e_Å": -0.47, "other_bonds_since_the_reactants": "Zr99–O123 formed"}, {"state": "the surface after the step", "is": "a minimum", "lengths_Å": {"Al120–O123": 1.85}, "stiff_vibrations_per_cm": [3783, 3817], "bonded_neighbours_Å": {"Zr99": "O107 2.00, O89 2.10, O88 2.17, O115 2.17, O103 2.19, O123 2.24, O83 2.32", "Al120": "O103 1.81, O105 1.82, O123 1.85, O113 1.98, Cl122 2.15", "O123": "H125 0.96, Al120 1.85, Zr99 2.24"}, "bader_charges_e": {"Zr99": 2.68, "Al120": 2.48, "O123": -1.42}, "gap_eV": {"r²SCAN+rVV10": 4.27, "HSE06-D3(BJ)": 5.32}, "band_edges_from_the_vacuum_eV": {"r²SCAN+rVV10": {"highest_filled": -7.51, "lowest_empty": -3.24}, "HSE06-D3(BJ)": {"highest_filled": -8.21, "lowest_empty": -2.89}}, "dipole_e_Å": -0.33, "other_bonds_since_the_reactants": "Zr99–O123 formed"}, {"state": "the leaving gas", "is": "a molecule of HCl", "lengths_Å": {"H124–Cl121": 1.28}, "stiff_vibrations_per_cm": [2972], "bonded_neighbours_Å": {"Cl121": "H124 1.28", "H124": "Cl121 1.28"}, "bader_charges_e": {"Cl121": -0.29, "H124": 0.29}, "homo_lumo_gap_eV": {"r²SCAN+rVV10": 7.8, "HSE06-D3(BJ)": 8.31}}]}, "structures": {"about": "Positions in Å of the reacting groups and the atoms that hold them, with the vacuum along +z. The slab is periodic in its plane, so two bonded atoms may be printed a cell apart. The minima and saddles are r²SCAN+rVV10's.", "the path's start": "O83 7.92 6.54 14.22; O88 8.36 3.99 14.56; O89 10.24 6.94 15.26; Zr99 8.96 5.45 15.99; O103 10.77 4.31 16.55; O105 12.66 6.43 16.82; O107 7.40 6.45 16.71; O113 13.16 3.99 17.17; O115 8.04 3.86 17.13; Al120 11.77 5.18 17.75; Cl121 9.96 6.52 18.33; Cl122 12.34 4.90 19.82; O123 12.63 8.29 19.48; H124 11.67 8.21 19.48; H125 12.92 7.40 19.73", "saddle 1": "O83 7.91 6.54 14.23; O88 8.37 3.99 14.56; O89 10.23 6.94 15.24; Zr99 8.97 5.45 15.98; O103 10.78 4.34 16.50; O105 12.64 6.41 16.78; O107 7.42 6.46 16.72; O113 13.21 4.05 17.22; O115 8.06 3.86 17.12; Al120 11.76 5.16 17.79; Cl121 10.03 6.61 18.31; Cl122 11.65 4.10 19.69; O123 13.03 6.94 19.48; H124 12.16 7.32 19.64; H125 13.15 6.33 20.22", "saddle 2": "O83 7.91 6.53 14.21; O88 8.36 3.98 14.48; O89 10.21 7.00 15.31; Zr99 8.97 5.42 15.85; O103 10.83 4.48 16.37; O105 12.64 6.37 16.86; O107 7.59 6.51 16.76; O113 13.30 4.03 17.33; O115 8.13 3.87 17.05; Al120 11.83 4.96 17.79; Cl121 10.65 8.37 18.78; Cl122 10.84 3.31 19.03; O123 11.91 5.93 19.36; H124 11.53 6.89 19.26; H125 11.44 5.48 20.08", "the path's end": "O83 7.90 6.54 14.24; O88 8.37 3.99 14.55; O89 10.22 6.98 15.26; Zr99 8.97 5.48 15.98; O103 10.75 4.27 16.38; O105 12.57 6.43 16.84; O107 7.42 6.49 16.76; O113 13.11 4.01 17.19; O115 8.04 3.90 17.15; Al120 11.60 5.16 17.69; Cl121 11.09 8.56 19.46; Cl122 11.72 4.56 19.75; O123 10.04 6.19 17.91; H124 10.63 7.55 18.72; H125 9.53 5.89 18.68"}, "notes_on_the_results": {"doubts": ["The path's start lies 0.56 eV above the adsorbed complex. No path up to it was converged, so a higher saddle may lie there. Or a much easier way may start from that complex.", "At saddle 2 none of the step's own bonds is clearly forming or breaking: each is either well beyond a bond's length or little changed by the unstable mode, in which Cl121 moves most. So it's either a very loose saddle or that of another motion on the way, such as a group's turning. Values that rest on it are this path's, and a better path may lie lower.", "In the adsorbed complex, from which the barrier counts, the gas is bonded to Zr97 and not to the reacting site. It binds there by 1.18 eV in r²SCAN+rVV10, so much of that value may be its release, and not the reaction's own barrier."]}, "run_times": ["search for the lowest product with the learned potential PET-MAD and D3(BJ), 2 runs (124 to 125 atoms): 279 to 327 s each on 16 vCPUs (Intel Xeon).", "first guesses at the step's saddles with the learned potential PET-MAD and D3(BJ), 3 runs (124 to 125 atoms): 380 to 589 s each on 16 vCPUs (AMD EPYC, Intel Xeon).", "relaxations with a learned potential, and not DFT, 4 runs (122 to 125 atoms): 17 to 33 s each on one shared H100.", "checks of the proposed structures with the learned potential PET-MAD and D3(BJ), 4 runs (124 to 125 atoms): 33 to 436 s each on 8 vCPUs (AMD EPYC).", "r²SCAN+rVV10 relaxation in VASP, with the learned potential PET-MAD choosing the steps, 16 runs (120 to 125 atoms): 317 to 724 s each on 32 vCPUs (AMD EPYC, Intel Xeon).", "r²SCAN+rVV10 single point in VASP, after a rough start in RPBE, 29 runs (120 to 125 atoms): 195 to 506 s each on 32 vCPUs (AMD EPYC, Intel Xeon).", "r²SCAN+rVV10 relaxation of a molecule in VASP, with the learned potential PET-MAD choosing the steps, 4 runs (2 to 4 atoms): 78 to 103 s each on 8 vCPUs (AMD EPYC, Intel Xeon).", "r²SCAN+rVV10 single point of a molecule in VASP, after a rough start in RPBE, 4 runs (2 to 4 atoms): 73 to 102 s each on 8 vCPUs (AMD EPYC, Intel Xeon).", "relaxations with the learned potential PET-MAD and D3(BJ), 2 runs (122 to 123 atoms): 110 to 130 s each on 16 vCPUs (AMD EPYC).", "search for the step's paths with the learned potential PET-MAD and D3(BJ), 2 runs (125 atoms): 5,107 to 9,684 s each on 16 vCPUs (AMD EPYC, Intel Xeon).", "searches for saddles and their ends with a learned potential, and not DFT, 6 runs (125 atoms): 26 to 708 s each on one shared H100.", "turning groups about their bonds, with no energies, 2 runs: 2 to 3 s each on 4 vCPUs (AMD EPYC, Intel Xeon).", "r²SCAN+rVV10 search for saddles and their ends in VASP, with the learned potential PET-MAD choosing the steps, 2 runs (125 atoms): 14,543 to 17,825 s each on 32 vCPUs (AMD EPYC, Intel Xeon).", "rev-vdW-DF2 single point of a molecule in VASP, after a rough start in RPBE, 3 runs (2 to 3 atoms): 24 to 35 s each on 8 vCPUs (AMD EPYC, Intel Xeon).", "RPBE single point of a molecule in VASP, after a rough start in RPBE, 3 runs (2 to 3 atoms): 17 to 24 s each on 8 vCPUs (AMD EPYC).", "HSE06-D3(BJ) single point of a molecule in VASP, after a rough start in RPBE, 3 runs (2 to 3 atoms): 25 to 31 s each on 8 vCPUs (AMD EPYC).", "rev-vdW-DF2 single point in VASP, after a rough start in RPBE, 14 runs (122 to 125 atoms): 194 to 406 s each on 16 vCPUs (AMD EPYC, Intel Xeon).", "RPBE single point in VASP, after a rough start in RPBE, 14 runs (122 to 125 atoms): 184 to 295 s each on 16 vCPUs (AMD EPYC, Intel Xeon).", "HSE06-D3(BJ) single point in VASP, after a rough start in RPBE, 14 runs (122 to 125 atoms): 465 to 1,217 s each on 32 vCPUs (AMD EPYC, Intel Xeon).", "r²SCAN+rVV10 force constants by finite differences in VASP, 14 runs (122 to 125 atoms): 4,620 to 8,343 s each on 32 vCPUs (AMD EPYC, Intel Xeon).", "r²SCAN+rVV10 force constants by finite differences in VASP, 3 runs (2 to 3 atoms): 290 to 363 s each on 8 vCPUs (AMD EPYC)."]}